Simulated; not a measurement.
{"formula": "SrBiMn2O6", "space_group": "Cm", "property": "magnetic moments under pressure", "method": {"name": "r²SCAN+U (U = 1.7 eV on Mn), from cells of slightly less and more volume with the shape and atoms relaxed, at 0 K", "program": "dft", "known_error": "In our tests of r²SCAN on three strongly magnetic metals, the net moment's fall with pressure was within 12% of the measured one in two of them, but three times too small in YFe₂, and in 29 crystals whose d ln m/d ln V was 1 or more, another meta-GGA found no magnetic order in half, and typically differed by a factor of two in the rest."}, "notes": ["The values leave out spin–orbit coupling.", "The remaining notes are on the crystal's structure and ground state.", "r²SCAN+U can choose the wrong magnetic order, or give one to a crystal that really has none."], "caution": "The crystal's structure or ground state is in some doubt; see the notes after the results.", "values": {"log_moment_slope_with_log_volume": 0.47, "hydrostatic_bulk_modulus_GPa": 141}, "structure": {"cell": {"a": 7.772, "b": 7.717, "c": 5.488, "beta": 134.58}, "sites": [["Sr", "2a", 0, 0, 0], ["Bi", "2a", 0.4357, 0, 0.9473], ["Mn", "4b", 0.0086, 0.2541, 0.5051], ["O", "2a", 0.0192, 0, 0.5377], ["O", "2a", 0.542, 0, 0.5016], ["O", "4b", 0.2732, 0.2174, 0.5254], ["O", "4b", 0.2748, 0.2388, 0.0106]], "relaxed_in": "r²SCAN+U (U = 1.7 eV on Mn)", "starting_structure": "a calculated one from the Alexandria database"}, "ground_state": {"method": "r²SCAN+U", "program": "dft", "energy_above_hull_meV_per_atom": 10, "magnetic_order": "ferromagnetic"}, "notes_on_the_results": {"notes": ["With 2% less and more volume (steps of 0.02 in ln V), and the shape and atoms relaxed, in the same magnetic order, the pressure changes by +2.97 and −2.67 GPa, which is a bulk modulus of 141 GPa. Each 1% of volume changes a by 0.40%, b by 0.30% and c by 0.28%, and the angles too.", "The integral of the spin density's size, which is 0.79 μB per atom, changes by −0.91% when squeezed and by +0.96% when stretched, so d ln m/d ln V is 0.47. The net moment doesn't change.", "The remaining notes are on the crystal's structure and ground state.", "The crystal comes out as a metal with its U, which suits insulators: a U favours moments, and an order of charges or orbitals that would open a gap can be missed."]}, "run_times": {"this_property": ["r²SCAN+U relaxation in a fixed cell, 9 runs (10 atoms, 9×9×9 k-mesh, spin-polarised): from 36 s (1 step) to 2.5 min (5 steps) on 16 vCPUs (Intel Xeon), summing to 14 min."]}}